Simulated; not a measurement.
{"property": "adsorption energy beyond DFT", "adsorbate": "H2O", "adsorbate_name": "water", "adsorbate_formula": "H2O", "surface": "a free monolayer of h-BN", "series": ["Adsorption of the hydrides of C, N, O and F on a free monolayer of h-BN, changing the element", "Adsorption of water and the alcohols, ROH, on a free monolayer of h-BN, changing the group R", "Adsorption of OHx on a free monolayer of h-BN, changing the number of H", "Adsorption of oxidants on a free monolayer of h-BN, changing the oxidant", "Adsorption of H2O on layered materials, changing the material"], "definition": "The energy of the slab with one adsorbate, less those of the relaxed clean slab and the free adsorbate, so that a negative one means binding. It has no zero-point, thermal or spin–orbit term.", "slab": "The sheet has the bulk crystal's lattice, and one atom is held so that it can't drift. Its cell has 25 B and 25 N, and one adsorbate on one side, which is 0.74 per nm².", "structures": "A value beyond DFT is from single points on r²SCAN+rVV10's lattice and structures, and not at its own minimum. The structure with the adsorbate is the lowest found in which it stays whole, from poses that learned potentials proposed. No atom of it is within bonding distance of the surface. It donates 1 hydrogen bond.", "methods": {"RPA": "Exact exchange and the RPA's correlation on PBEsol's orbitals, with PAW, cutoffs of 570 eV for the orbitals and 200 eV for the response, and the DFT code's own corrections for that cutoff and for the mesh. It takes the whole slab, without spin, in a cell 14 Å high, with the Γ point, and the free adsorbate in a box. rSE adds renormalised single excitations.", "CCSD(T)-corrected": "The slab's value in RPA+rSE, plus CCSD(T)'s less RPA+rSE's on the slab's atoms that lie round the adsorbate, which are cut alike from the clean slab. With H on their 14 cut bonds they make the cluster H14B12N12. CCSD(T) is MP2, extrapolated from triple- and quadruple-zeta sets with half of the counterpoise correction, plus its difference from MP2 in the smaller set, with frozen cores, frozen natural orbitals and a tolerance of 1 meV. The sets are correlation-consistent, with diffuse functions on N and O. The cluster's RPA is extrapolated like its MP2, and its functionals take the larger set.", "the functionals": "Plane-wave PAW DFT, with a dipole correction and Gaussian smearing of 0.01 eV, extrapolated to none. r²SCAN+rVV10 relaxed the slabs at a cutoff of 570 eV with the Γ point. rev-vdW-DF2, RPBE-D3, HSE06-D3 and ωB97M-V are self-consistent single points on those structures, at 510 eV (570 for ωB97M-V). D3 is the dftd3 library's, with zero damping for RPBE and Becke–Johnson damping for HSE06. The free adsorbate is in a box, at Γ. The DFT code's cutoffs are the middle of a smooth edge, and its single points have its search for lower electronic states. The slab's runs have no spin, and that with the adsorbate was tested for a magnetic state."}, "known_errors": {"beyond DFT": "This sort of face and adsorbate is unchecked against measurements. In tests of convergence alone, a finer mesh or a higher response cutoff moved the RPA by 0.01 eV (1%) on average. A larger cluster moved the corrected value by 0.01 eV (1%). It also keeps the difference between RPA+rSE in plane waves and in Gaussians, which was 0.02 eV (2%) on average and 0.09 eV at most.", "the functionals": "Against 9 measured energies of hydrocarbons, N₂ and CO on graphite or graphene, r²SCAN+rVV10 passed our check. It missed them by 0.01 eV on average (3% of their mean), and changes between like cases by 0.02 eV (7%). The other methods' errors in the energies were 6% in rev-vdW-DF2 and 6% in RPBE-D3. No other layered crystal was checked, so this case counts as unchecked. In 76 adsorptions of molecules on silicon and, less often, its oxide and nitride, mostly weak ones, the mean differences from our values corrected to CCSD(T) were 8% (0.05 eV) for r²SCAN+rVV10, 10% for rev-vdW-DF2, 12% for ωB97M-V, 15% for RPBE-D3 and 17% for HSE06-D3. In 70 random cases, two searches that were at least as thorough as this one differed by over 0.05 eV in five (by up to 1.2 eV, or about 50%), and in a sixth only one of them found a minimum with the molecule whole. So a lower structure is missed in a few per cent or more. In 25 cases, 1.3 to 2 times the area moved the energy by 0.02 eV on average (1%), and 0.19 at most. In 27 cases on nine crystalline faces, a slab half as thick again moved it by 0.01 eV on average (1%) and 0.08 at most, but on rutile TiO₂(110) the thickness moved it by up to 0.3 eV (12%)."}, "adsorption_energy_eV": {"CCSD(T)-corrected": -0.11, "RPA+rSE": -0.12, "RPA": -0.09, "r²SCAN+rVV10": -0.15, "rev-vdW-DF2": -0.13, "RPBE-D3": -0.14, "HSE06-D3": -0.13, "ωB97M-V": -0.14}, "agreement": "All the methods agree on the sign.", "parts_of_RPA+rSE_eV": {"without_correlation": 0.11, "RPA_correlation": -0.2, "single_excitations": -0.03}, "the_cluster": {"adsorption_energy_on_it_alone_eV": {"r²SCAN+rVV10": -0.14, "ωB97M-V": -0.12, "Hartree–Fock": 0.07, "MP2": -0.11, "RPA": -0.08, "RPA+rSE": -0.12, "CCSD(T)": -0.11}, "the_slab's_CCSD(T)_value_with_r²SCAN+rVV10_in_place_of_RPA+rSE_eV": -0.12, "whole_counterpoise_correction_of_extrapolated_MP2_eV": 0.001, "largest_T1_diagnostic": 0.014, "structure": {"about": "In Å, with z along the outward normal. The cluster's last 14 H are its caps.", "adsorbate": ["O 0.00 0.00 0.00", "H -0.50 0.36 0.73", "H -0.42 0.36 -0.79"], "cluster": ["B -0.65 -0.90 -3.06", "B -1.91 1.27 -3.05", "B -3.15 3.44 -3.05", "B 0.60 -3.06 -3.07", "B 1.85 -0.89 -3.07", "B 0.60 1.27 -3.06", "B -0.65 3.44 -3.06", "B 3.10 1.27 -3.07", "B 1.85 3.44 -3.06", "B -3.15 -0.89 -3.06", "B -4.40 1.27 -3.05", "B -1.90 -3.06 -3.07", "N 0.60 -1.62 -3.08", "N -0.65 0.55 -3.03", "N -1.90 2.72 -3.05", "N 3.10 -1.62 -3.07", "N 1.85 0.55 -3.08", "N 0.60 2.72 -3.06", "N 3.10 2.72 -3.07", "N -4.40 -1.62 -3.06", "N -1.90 -1.62 -3.07", "N -3.15 0.55 -3.05", "N -4.40 2.72 -3.05", "N -0.65 -3.78 -3.07", "H -3.15 4.63 -3.05", "H 1.63 -3.65 -3.06", "H -0.65 4.63 -3.05", "H 4.13 0.68 -3.07", "H 1.85 4.63 -3.06", "H -5.43 0.68 -3.06", "H -2.93 -3.65 -3.06", "H 3.10 -2.63 -3.06", "H 3.97 -1.11 -3.06", "H 3.97 3.22 -3.06", "H -5.28 -1.11 -3.06", "H -4.40 -2.63 -3.06", "H -5.28 3.22 -3.05", "H -0.65 -4.79 -3.06"]}}, "run_times": ["r²SCAN+rVV10 and ωB97M-V on capped clusters or the free adsorbate, in a quadruple-zeta basis, in the DFT code (41 atoms): 10 s on one H200.", "r²SCAN+rVV10 and ωB97M-V on capped clusters or the free adsorbate, in a quadruple-zeta basis, in the DFT code (3 atoms): 3 s on 16 vCPUs (AMD EPYC).", "MP2 on capped clusters or the adsorbate, in triple- and quadruple-zeta bases, in the DFT code (41 atoms): 123 s on one H200.", "MP2 on capped clusters or the adsorbate, in triple- and quadruple-zeta bases, in the DFT code (3 atoms): 3 s on 16 vCPUs (AMD EPYC).", "the RPA on PBEsol's orbitals, for capped clusters or the adsorbate, in triple- and quadruple-zeta bases, in the DFT code (41 atoms): 129 s on one H200.", "the RPA on PBEsol's orbitals, for capped clusters or the adsorbate, in triple- and quadruple-zeta bases, in the DFT code (3 atoms): 4 s on 16 vCPUs (AMD EPYC).", "CCSD(T) on capped clusters or the free adsorbate, in a triple-zeta basis, in the DFT code (41 atoms): 38 s on one H200.", "CCSD(T) on capped clusters or the free adsorbate, in a triple-zeta basis, in the DFT code (3 atoms): 2 s on 16 vCPUs (AMD EPYC).", "the RPA on PBEsol's orbitals, in the DFT code, 2 runs (50 to 53 atoms): 18 to 20 s each on one H200.", "the RPA on PBEsol's orbitals, for the free adsorbate, in the DFT code (3 atoms): 14 s on one H200."]}